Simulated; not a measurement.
{"formula": "TlCuInF6", "space_group": "Imma", "property": "magnetic ground state among collinear orders", "method": {"name": "r²SCAN", "program": "dft", "known_error": "On insulators without a U in our tests, it told rightly whether a magnet has a net moment or is an antiferromagnet in 124 of 135, missed measured ordered moments by 0.4 μB on average, and gave an order to 9 of 22 that really have none. Its competing phases and elements may have used any of our builds. Put on one zero, their energies agreed within 0.13 meV per atom in nine of ten, but about one magnetic run in fifty ended in another state."}, "notes": ["The moments are spins alone, and a site's is that within a sphere whose radius is about 0.4 of its atom's shortest bond.", "The values with spin–orbit coupling rest on a further run, with no atom moved and the spins started along c. All the others leave it out."], "caution": "Some of these results are doubtful; see the notes after them.", "values": {"magnetic_order": "antiferromagnetic", "kind_of_order_is_decided_in_this_method": true, "net_moment_μB_per_formula_unit": 0.0, "site_moments_μB": {"Cu": [0.76, -0.76]}, "with_spin_orbit": {"sizes_of_spin_moments_μB": {"Cu": 0.76}}, "without_it_on_the_same_k_points": {"sizes_of_spin_moments_μB": {"Cu": 0.76}}, "list_of_orders": [{"order": "the ground state's order (spins opposed in all of the Cu–Cu pairs at 3.56 Å and none at 6.78 Å)", "energy_meV_per_magnetic_atom": -44}, {"order": "spins opposed in all of the Cu–Cu pairs at 3.56 Å and half at 6.78 Å", "energy_meV_per_magnetic_atom": -44}, {"order": "spins opposed in all of the Cu–Cu pairs at 3.56 Å and all at 6.78 Å", "energy_meV_per_magnetic_atom": -44}, {"order": "spins opposed in half of the Cu–Cu pairs at 3.56 Å and none at 6.78 Å", "energy_meV_per_magnetic_atom": -22}, {"order": "parallel spins", "energy_meV_per_magnetic_atom": 0}]}, "structure": {"cell": {"a": 7.146, "b": 7.787, "c": 11.087}, "sites": [["Tl", "4e", 0, 0.25, 0.5368], ["Cu", "4c", 0.25, 0.25, 0.25], ["In", "4a", 0, 0, 0], ["F", "4e", 0, 0.25, 0.2944], ["F", "4e", 0, 0.25, 0.9276], ["F", "16j", 0.2172, 0.0677, 0.114]], "relaxed_in": "r²SCAN", "starting_structure": "a calculated one from the Alexandria database"}, "ground_state": {"method": "r²SCAN", "program": "dft", "energy_above_hull_meV_per_atom": 36}, "notes_on_the_results": {"notes": ["By their coarse meshes of k-points, the list's energies can be several meV off.", "Spins are opposed in all of the Cu–Cu pairs at 3.57 Å. The spins form alternating (100) layers, 3.6 Å apart. The pairs that F bridges at over 140° are Cu–F–Cu at 3.57 Å (149°), all opposed.", "This is the lowest state found from nine collinear starts. The list's distances and energies, per Cu, are from rougher runs with fewer k-points, on the structure relaxed from parallel spins. With the two compared states relaxed and with the full k-points, this state lies 47 meV per Cu below parallel spins. The list leaves out further states, from −22 up.", "Without a U, the gap in r²SCAN of a compound with moments on an open d shell can be several times too narrow."]}}